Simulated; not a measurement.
{"property": "capture of carriers at a defect's level", "host": "wurtzite AlN", "formula": "AlN", "space_group": "P6_3mc", "defect": "C on a site of N next to Ti on a site of Al", "symbol": "C_N–Ti_Al", "level": "(0/-1)", "series": ["Capture at the levels of C_N–Ti_Al in wurtzite AlN", "Capture at the (0/-1) level of C_N in wurtzite AlN, alone and with a neighbouring defect", "Capture at the (0/-1) level of Ti_Al in wurtzite AlN, alone and with a neighbouring defect"], "method": "Every value is calculated by DFT, and not measured, in our plane-wave PAW DFT code. Each is under its method's name: the screened hybrid HSE06; DD-r²SCAN, which is r²SCAN with a share of 1/ε∞ = 0.236 of unscreened exact exchange; the middle-range hybrid HISS; or plain r²SCAN, whose gap is too narrow. The cell has 160 sites, on r²SCAN's lattice, with one mean-value k-point and smooth cutoffs centred on 480 eV (HSE06 and HISS) and 510 eV (DD-r²SCAN and r²SCAN). Each charge's start came from a search of many sites, shapes and spins in r²SCAN and HSE06, on an earlier build. HSE06 relaxed those starts. To find two states that a downhill path joins, one charge's structure is then given the other charge and relaxed. Each method relaxed both states at those spins, and followed each along the line through the minima, with closed shells kept unpolarised. Lower electronic states were searched for at both minima's structures, and not at the other points. The points take a looser SCF tolerance than the default, which moved a test's energy by under 0.2 meV. Where the carrier leaves its orbital on the defect, the difference of the two curves is extended as a straight line. Levels have Kumagai and Oba's correction (Phys. Rev. B 89, 195205), and count from that method's own band edges. The ions beyond the cell are added, as a second vibration that a point charge displaces, to the relaxation energies, Huang–Rhys factors, light, barriers and cross-sections. Cross-sections follow Alkauskas, Yan and Van de Walle (Phys. Rev. B 90, 075202), on each method's anharmonic curves. All take HSE06's electron–phonon coupling with the bands within 26 meV of the edge, uncorrected for the cell's charge, and a point charge's Sommerfeld factor at HSE06's harmonic mean mass. That analysis is by our own code. There is no spin–orbit coupling, dispersion term, vibrational entropy or narrowing of the gap by vibrations.", "lab_check": {"result": "This kind missed most of the marks that were set before it was compared with measurements. Only its levels passed. The figures are HSE06's, mostly for Si, Ge and GaN, and no gate oxide or silicon nitride was checked.", "levels": "Passed in HSE06 and DD-r²SCAN, and missed in the other two. 55 of 57 were found, and missed by 0.13 eV on average (10% of the gap), and by up to 0.67. DD-r²SCAN's missed by 0.13, HISS's by 0.18 and r²SCAN's by 0.28. Differences within a host missed by 0.14 eV, which is 90% of their mean size, though those over 0.2 eV had the right sign in 93% of pairs. The only three in oxides (Ga₂O₃ and ZnO) were all about 0.4 eV too shallow (34 to 71% of their depth). HSE06's gaps of GaN and AlN are 8% too narrow, and the other hybrids' 5 to 16% too wide. Oxides' gaps may be further off.", "relaxation_energies": "Missed. 20 were too large by 0.17 eV on average (53% of the measured mean), as an offset and not a factor, and the other hybrids' were larger still. In GaN about 0.07 eV of that comes from how the measured ones are defined. Changes within a host were good to 28%, and those over 0.1 eV had the right sign in 96% of pairs. Ten phonon energies were 37% too low, largely as they leave out the ions beyond the cell.", "light": "Missed. All 16 energies were too low, by 0.45 eV on average (17%; DD-r²SCAN's missed by 12% and HISS's by 11%) and by up to 1.3 in ZnO, though changes over 0.2 eV within a host all had the right sign. Ten widths in GaN were within 11% on average, but their order was unreliable.", "cross_sections": "Missed badly. 30 of 44 got a value. The 16 that release under three times their relaxation energy were off by a median factor of 10, and by up to 10⁵. The other 14 were off by a median factor of about 6,000, and by up to 10¹⁰ or more, nearly all too low, as were all 7 at attractive centres.", "barriers": "Missed. The cross-sections' own had a value for only 11, which missed by 0.02 eV on average, or as much as their size. Of the 16 classical barriers on the curves, 8 were under 0.1 eV, and the rest were 0.12 to 2.3 eV. So a high barrier or a small cross-section here doesn't show that the real capture is slow."}, "known_error": "A random sample, of 69 levels of 25 defects, was repeated in HSE06 in a cell about twice as large, at one k-point. In gaps over 2 eV the levels moved by 0.3% of the gap on average, the relaxation energies by 1.5% of their mean and the barriers by 5% of theirs. In narrower gaps those were 1.3%, 7% and 27%, the last mostly in a few cases. Cross-sections typically moved under twofold, but at worst by over 10⁵ (in Ge). By the later, fuller set of those repeats, about one in nine distances between the minima, and one in seven Huang–Rhys factors, moved by 10% or more. Searching 26 crossings in all coordinates changed their barriers by about 20% of their mean, and lowered 5 by over 0.1 eV. In a small cell, VASP's HSE06 repeated 172 sums of the two relaxation energies to 0.3% of their mean in the wider gaps, and to 0.5% in the narrower. In one more it ended in another electronic state, and was 55% higher. A barrier that rests on an extended curve is rough. Searching 61 defects again, with three times the random moves, found a lower state at 7 of their 183 stable charges (4%).", "definitions": "Q is the mass-weighted distance along the straight line from the higher charge's minimum (x = 0) to the lower's (x = 1). A charge's relaxation energy is its energy at the other's structure above its own minimum. Its phonon energy is from the cell's curvature along Q about that minimum, and its Huang–Rhys factor counts the phonons in its relaxation. A barrier on the curves is the least classical energy at which the two states meet, with the carrier at its band's edge. Tunnelling or a crossing off the line can make a real activation energy far lower, and a repulsive centre's field adds to it. Marcus's is (released − λ)²/4λ, for the mean relaxation energy λ, where the two are within twofold. A capture is inverted if it releases more than the final charge's relaxation energy. Light's energies are vertical ones, between the level and that band's edge. They're given where they lie in the gap and both charges keep the carrier on the defect, and don't show that it glows. A width is at half height, for a Gaussian. It takes one vibration along the line for all those in the cell, and so is narrower than they would give wherever soft and stiff ones both take part. A cross-section is for direct capture by many phonons alone, into one final structure, and is the coefficient over √(3kT/m), with the density-of-states mass. It leaves out capture through excited or hydrogen-like states, other vibrations, Auger capture and light, so a real one can be far larger. The carrier is taken to be in its band, though many oxides trap holes by themselves. A host's atom between the sites, with an empty site beside it, has sometimes just swung aside by about 1 Å, with its bonds whole. A small v is a vacancy.", "notes_with_values_in_HSE06_unless_they_name_another_method": ["Some of these results are doubtful; see the notes after them."], "band_gap_eV": {"HSE06": 5.59, "DD-r²SCAN": 6.65, "HISS": 6.62, "r²SCAN": 4.91}, "level_above_valence_band_eV": {"HSE06": 4.63, "DD-r²SCAN": 5.05, "HISS": 4.85, "r²SCAN": 4.26}, "distance_between_the_minima_u½Å": {"HSE06": 0.97, "DD-r²SCAN": 1.0, "HISS": 0.99, "r²SCAN": 0.97}, "longest_move_of_an_atom_Å": {"HSE06": 0.1, "DD-r²SCAN": 0.1, "HISS": 0.1, "r²SCAN": 0.09}, "part_of_each_relaxation_energy_from_ions_beyond_the_cell_eV": 0.2, "states": [{"charge": 0, "net_spin_μB": 0, "structure_in_HSE06": "One Ti lies on a 4-fold site of Al, with 1 C at 1.88 Å and 3 N at 1.94 to 1.95 Å. One C lies on a 4-fold site of N, with 1 Ti at 1.88 Å and 3 Al at 1.93 to 1.96 Å. Those two atoms are 1.88 Å apart.", "relaxation_energy_eV": {"HSE06": 0.79, "DD-r²SCAN": 0.83, "HISS": 0.87, "r²SCAN": 0.73}, "phonon_energy_meV": {"HSE06": 75, "DD-r²SCAN": 76, "HISS": 79, "r²SCAN": 71}, "Huang_Rhys_factor": {"HSE06": 9.6, "DD-r²SCAN": 10.0, "HISS": 10.0, "r²SCAN": 9.2}}, {"charge": -1, "net_spin_μB": 1, "structure_in_HSE06": "One Ti lies on a 4-fold site of Al, with 1 C at 1.93 Å and 3 N at 2.02 to 2.10 Å. One C lies on a 4-fold site of N, with 3 Al at 1.89 to 1.92 Å and 1 Ti at 1.93 Å. Those two atoms are 1.93 Å apart.", "relaxation_energy_eV": {"HSE06": 0.76, "DD-r²SCAN": 0.81, "HISS": 0.86, "r²SCAN": 0.7}, "phonon_energy_meV": {"HSE06": 69, "DD-r²SCAN": 70, "HISS": 73, "r²SCAN": 65}, "Huang_Rhys_factor": {"HSE06": 9.9, "DD-r²SCAN": 11.0, "HISS": 11.0, "r²SCAN": 9.4}}], "electron_capture": {"reaction": "C_N–Ti_Al(0) + e⁻ → C_N–Ti_Al(-1)", "centre": "neutral", "energy_released_eV": {"HSE06": 0.96, "DD-r²SCAN": 1.6, "HISS": 1.77, "r²SCAN": 0.64}, "barrier_on_the_curves_eV": {"HSE06": 0.01, "r²SCAN": 0.0}, "Marcus's_barrier_eV": {"HSE06": 0.01, "DD-r²SCAN": 0.18, "HISS": 0.24, "r²SCAN": 0.0}, "emitted_light_eV": {"HSE06": 0.2, "DD-r²SCAN": 0.79, "HISS": 0.91}, "its_width_at_0_K_eV": {"DD-r²SCAN": 0.61, "HISS": 0.63}, "absorbed_light_that_frees_the_carrier_eV": {"HSE06": 1.75, "DD-r²SCAN": 2.43, "HISS": 2.64, "r²SCAN": 1.37}, "doubts_on_the_cross_section": "The coupling along the line is very weak, as it is where symmetry forbids it, so other vibrations, or a band just past the edge, may carry the capture.", "direct_multiphonon_cross_section_at_300_K_cm²": {"HSE06": 3.5e-18, "DD-r²SCAN": 2.1e-19, "HISS": 9.8e-20, "r²SCAN": 4.3e-18}, "its_range_among_the_hybrids_in_decades": 1.6, "in_HSE06": {"coupling_eV_per_u½Å": 0.002, "coupling_taken_at": "C_N–Ti_Al(-1)", "Sommerfeld_factor_at_300_K": 1.0, "coefficient_at_300_K_cm³_per_s": 7.5e-11, "cross_section_cm²": {"150 K": 5e-18, "450 K": 2.9e-18}, "its_activation_energy_near_300_K_eV": -0.01}}, "hole_capture": {"reaction": "C_N–Ti_Al(-1) + h⁺ → C_N–Ti_Al(0)", "centre": "attractive", "energy_released_eV": {"HSE06": 4.63, "DD-r²SCAN": 5.05, "HISS": 4.85, "r²SCAN": 4.26}, "barrier_on_the_curves_eV": {"HSE06": "over 2.5", "DD-r²SCAN": "over 2.5", "HISS": "over 2.5", "r²SCAN": "over 2.5"}, "Marcus's_barrier_eV": {"HSE06": "over 2.5", "DD-r²SCAN": "over 2.5", "HISS": "over 2.5", "r²SCAN": "over 2.5"}, "emitted_light_eV": {"HSE06": 3.85, "DD-r²SCAN": 4.21, "HISS": 3.98, "r²SCAN": 3.53}, "its_width_at_0_K_eV": {"HSE06": 0.59, "DD-r²SCAN": 0.61, "HISS": 0.63, "r²SCAN": 0.57}, "absorbed_light_that_frees_the_carrier_eV": {"HSE06": 5.39, "DD-r²SCAN": 5.86, "HISS": 5.71}, "doubts_on_the_cross_section": "In HSE06 the capture releases over three times its relaxation energy, where one vibration gives far too little, and other routes usually take over. The coupling along the line is very weak, as it is where symmetry forbids it, so other vibrations, or a band just past the edge, may carry the capture. An attractive centre often captures much faster through its hydrogen-like states.", "direct_multiphonon_cross_section_at_300_K_cm²": {"HSE06": "under 1e-24", "DD-r²SCAN": "under 1e-24", "HISS": "under 1e-24", "r²SCAN": "under 1e-24"}, "in_HSE06": {"coupling_eV_per_u½Å": 0.0013, "coupling_taken_at": "C_N–Ti_Al(0)", "Sommerfeld_factor_at_300_K": 16.0}}, "agreement_between_methods": {"the_level_lies": {"in the gap's upper half": "HSE06, DD-r²SCAN, HISS and r²SCAN"}, "the_lower_barrier_on_the_curves_is": {"the electron's": "HSE06, DD-r²SCAN, HISS and r²SCAN"}, "the_electron's_capture_is": {"inverted": "HSE06, DD-r²SCAN and HISS", "not inverted": "r²SCAN"}, "the_hole's_capture_is": {"inverted": "HSE06, DD-r²SCAN, HISS and r²SCAN"}, "range_of_λ_among_the_hybrids_as_percent_of_its_mean": 11}, "atoms_in_HSE06": {"orbital_that_takes_the_carrier": "By Löwdin's projections at x = 0.5 and one k-point, which can make like atoms differ, it has 80% on Ti1 (mostly d), and 1% on the half of the atoms that is furthest from the defect.", "bonds_and_near_distances_that_change_most_Å_from_0_to_-1": ["N3–Ti1 1.953 → 2.096", "N2–Ti1 1.946 → 2.030", "N1–Ti1 1.944 → 2.024", "Ti1–C1 1.876 → 1.927", "Al5–N3 1.900 → 1.855", "Al4–N3 1.899 → 1.854"], "columns": "atom | place at x = 0, in Å from the defect's middle | move to x = 1, in Å | moments at x = 0 and 1, in μB | Bader charges likewise", "nearest_atoms": ["Ti1 | 0.78 0.45 0.27 | -0.02 -0.01 -0.07 | 0.00 0.80 | 1.99 1.74", "C1 | -0.78 -0.45 -0.27 | -0.08 -0.05 -0.01 | 0.00 -0.01 | -2.56 -2.72", "Al1 | -2.38 0.46 0.31 | 0.00 -0.01 0.00 | 0.00 0.00 | 2.46 2.45", "Al2 | -0.80 -2.30 0.31 | -0.01 0.00 0.00 | 0.00 0.00 | 2.46 2.45", "N1 | 2.36 -0.50 -0.33 | 0.08 -0.03 -0.03 | 0.00 0.02 | -2.27 -2.35", "N2 | 0.75 2.30 -0.33 | 0.01 0.09 -0.03 | 0.00 0.02 | -2.27 -2.36", "N3 | 0.76 0.44 2.22 | -0.01 -0.01 0.08 | 0.00 0.03 | -2.27 -2.38", "Al3 | -0.80 -0.46 -2.22 | -0.01 -0.01 0.02 | 0.00 0.00 | 2.46 2.45", "Al4 | 2.32 -0.48 2.79 | -0.03 0.01 -0.01 | 0.00 0.01 | 2.48 2.48", "Al5 | 0.75 2.25 2.79 | -0.01 -0.03 -0.01 | 0.00 0.01 | 2.48 2.48"]}, "curves_in_HSE06": {"columns": "x | Q in u½Å | the cell's energy in eV above its own minimum, of C_N–Ti_Al(0) | of C_N–Ti_Al(-1). Brackets mark a point that the curve leaves out, as one charge's electrons are changing their state there or before it, and a dash one that wasn't obtained.", "points": ["-1.86 | -1.81 | 2.621 | –", "-1.40 | -1.36 | 1.418 | (3.144)", "-0.94 | -0.92 | 0.616 | 2.190", "-0.48 | -0.46 | 0.151 | 1.249", "0.00 | 0.00 | 0.000 | 0.562", "0.25 | 0.24 | 0.039 | 0.312", "0.50 | 0.49 | 0.152 | 0.137", "0.75 | 0.73 | 0.336 | 0.034", "1.00 | 0.97 | 0.585 | 0.000", "1.51 | 1.47 | 1.277 | 0.134", "2.08 | 2.02 | 2.327 | 0.588", "2.69 | 2.61 | 3.708 | 1.386", "3.34 | 3.25 | 5.477 | 2.584"]}, "host_crystal": {"primitive_cell_Å": ["3.1071 0.0000 0.0000", "-1.5536 2.6908 0.0000", "0.0000 0.0000 4.9789"], "supercell_matrix": [[-4, 0, 0], [1, -2, 2], [2, 5, 0]], "nearest_image_Å": 12.4, "means_over_directions_in_r²SCAN": {"optical_permittivity": 4.24, "static_permittivity": 8.23, "mean_longitudinal_optical_phonon_meV": 113}, "masses_of_one_band_and_valley_in_HSE06": {"electron": {"density_of_states": 0.3, "harmonic_mean": 0.3}, "hole": {"density_of_states": 1.6, "harmonic_mean": 0.64}}}, "notes_on_the_results": {"notes_with_values_in_HSE06_unless_they_name_another_method": ["This C_N–Ti_Al(0) lies 0.05 eV above the lowest that was found at that charge. The level between the two charges' lowest states is at 4.68 eV from the valence band's edge."]}, "run_times": ["HSE06 relaxation and search for lower electronic states in our DFT code, 3 runs (160 atoms): 16 to 34 s each on one H100.", "HSE06 in our DFT code: both charges' relaxations, the points of both curves, and the searches for lower electronic states (160 atoms): 151 s on one H100.", "HSE06 relaxation of the perfect supercell, and band edges in the primitive cell, in our DFT code (160 atoms): 16 s on one H200.", "HSE06 electron–phonon couplings with the band edges in our DFT code (160 atoms): 97 s on one H100.", "DD-r²SCAN in our DFT code: both charges' relaxations, the points of both curves, and the searches for lower electronic states (160 atoms): 194 s on one H100.", "DD-r²SCAN relaxation of the perfect supercell, and band edges in the primitive cell, in our DFT code (160 atoms): 17 s on one H200.", "HISS in our DFT code: both charges' relaxations, the points of both curves, and the searches for lower electronic states (160 atoms): 210 s on one H100.", "HISS relaxation of the perfect supercell, and band edges in the primitive cell, in our DFT code (160 atoms): 34 s on one H200.", "r²SCAN in our DFT code: both charges' relaxations, the points of both curves, and the searches for lower electronic states (160 atoms): 579 s on 32 vCPUs (AMD EPYC 9755).", "r²SCAN relaxation of the perfect supercell, and band edges in the primitive cell, in our DFT code (160 atoms): 12 s on one H200."]}